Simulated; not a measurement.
{"formula": "BaCaCuTe3", "space_group": "Cmcm", "property": "relaxed structure and formation energy", "method": {"name": "r²SCAN+rVV10", "program": "dft"}, "notes": ["A learned potential took the relaxation's first steps, and DFT finished it. No distortion of lower symmetry was looked for, except any that an order of spins or orbitals brings, so the crystal may be unstable against one.", "The values with spin–orbit coupling rest on a further run, with no atom moved. All the others leave it out.", "The hull is built from a list of measured and predicted phases of these elements, in the same method. Most of those were relaxed by a learned potential and then loosely by DFT, which in a few left the potential's cell as it was.", "In our tests the cohesive energies of 22 transition metals missed by 0.4 eV per atom on average, and a compound carries its elements' errors in proportion.", "The states at the Fermi level are averaged over about 0.1 eV.", "A label such as Te1 counts that element's sites, in the structure's order.", "The formation energy is relative to bcc Ba, fcc Ca, fcc Cu and trigonal Te.", "Our list of phases has no other structure of this formula, so none was compared."], "values": {"formation_energy_eV_per_atom": -1.302, "energy_above_hull_meV_per_atom": 70, "cohesive_energy_eV_per_atom": 3.98, "band_gap_eV": 0.0, "states_at_fermi_level_per_eV_per_atom": 0.53, "unenhanced_sommerfeld_coefficient_mJ_per_K2_per_mol_of_atoms": 1.26, "density_g_per_cm3": 5.53, "volume_Å3_per_atom": 31.21, "magnetic_order": "none", "formation_energy_with_spin_orbit_eV_per_atom": -1.304, "band_gap_with_spin_orbit_eV": 0.0, "states_at_fermi_level_with_spin_orbit_per_eV_per_atom": 0.49, "dimensions_of_bonding": 3, "is_polar": false, "nearest_neighbours_Å": {"Cu–Te": 2.62, "Ca–Te": 3.06, "Ba–Te": 3.47}, "neighbours": {"Ba": "8 Te (4 at 3.47, 2 at 3.51 and 2 at 4.00 Å) and 2 Cu at 3.75 Å [1 more Te at 4.36 Å]", "Ca": "6 Te (2 at 3.06 and 4 at 3.15 Å) [CaTe₆ octahedron, angles 86 to 94°]", "Cu": "4 Te (2 at 2.62 and 2 at 2.64 Å) [CuTe₄ tetrahedron, angles 107 to 118°]", "Te1": "2 Cu at 2.62 Å (118° apart), 2 Ca at 3.06 Å and 2 Ba at 3.51 Å", "Te2": "1 Cu at 2.64 Å, 2 Ca at 3.15 Å and 3 Ba (2 at 3.47 and 1 at 4.00 Å)"}, "shortest_distances_of_other_pairs_Å": {"Ca–Cu": 3.75}, "lowest_mixture_of_other_formulas": [{"formula": "CaTe", "space_group": "Fm-3m", "share_of_atoms": 0.333, "formation_energy_eV_per_atom": -1.927, "structure_is_from": "the Materials Project"}, {"formula": "Cu5Te4", "space_group": "Pmm2", "share_of_atoms": 0.3, "formation_energy_eV_per_atom": -0.076, "structure_is_from": "our own calculations"}, {"formula": "BaTe", "space_group": "Fm-3m", "share_of_atoms": 0.267, "formation_energy_eV_per_atom": -2.114, "structure_is_from": "the Materials Project"}, {"formula": "BaTe2", "space_group": "I4/mcm", "share_of_atoms": 0.1, "formation_energy_eV_per_atom": -1.433, "structure_is_from": "the Materials Project"}], "energy_above_that_mixture_meV_per_atom": 70}, "structure": {"cell": {"a": 4.481, "b": 14.134, "c": 11.829}, "sites": [["Ba", "4c", 0, 0.2533, 0.25], ["Ca", "4a", 0, 0, 0], ["Cu", "4c", 0, 0.5406, 0.25], ["Te", "4c", 0, 0.9447, 0.25], ["Te", "8f", 0, 0.3536, 0.5658]], "relaxed_in": "r²SCAN+rVV10", "before_relaxation": {"source": "a calculated one from the Alexandria database", "space_group": "Cmcm", "cell": {"a": 4.521, "b": 14.358, "c": 11.96}, "sites": [["Ba", "4c", 0, 0.2518, 0.25], ["Ca", "4a", 0, 0, 0], ["Cu", "4c", 0, 0.5399, 0.25], ["Te", "4c", 0, 0.9437, 0.25], ["Te", "8f", 0, 0.3547, 0.5662]]}}, "notes_on_the_results": {"notes": ["Through its 8 Te, Ba shares faces with 2 Ba, edges with 4 Ba, 6 Ca and 3 Cu, and corners with 4 Ca and 4 Cu. Through its 6 Te, Ca shares edges with 6 Ba, 2 Ca and 4 Cu, and corners with 4 Ba and 2 Ca (Ca–Te–Ca 150°). Through its 4 Te, Cu shares edges with 3 Ba and 4 Ca, and corners with 4 Ba and 2 Cu (Cu–Te–Cu 118°).", "No lower state came from starting with parallel or opposed spins."], "on_the_method": {"known_error": "On compounds with a large volume per atom in our tests, it missed measured formation enthalpies by 0.06 eV per atom and volumes by 1.7% on average. Its competing phases and elements may have used any of our builds. Put on one zero, their energies agreed within 0.13 meV per atom in nine of ten, but about one magnetic run in fifty ended in another state."}}, "run_times": {"relaxation_and_ground_state": ["The learned potential PET-MAD, first guess at the structure, which DFT may not use (12 atoms): 16 s on 4 vCPUs (AMD EPYC).", "r²SCAN+rVV10 single point, 2 runs (12 atoms): 28 s (96 k-points, light settings) and 34 s (24 k-points, spin-polarised) on 4 vCPUs (Intel Xeon).", "r²SCAN+rVV10 single point, 9 runs: from 9 s (12 atoms, 96 k-points, spin-polarised, light settings) to 43 s (24 atoms, 48 k-points, spin-polarised, light settings) on 16 vCPUs, summing to 2.6 min.", "r²SCAN+rVV10 relaxation (12 atoms, 96 k-points, 6 steps): 9 s on 16 vCPUs (AMD EPYC).", "r²SCAN+rVV10 single point with band energies (12 atoms, 144 k-points, bands at 131 k-points): 16 s on 16 vCPUs (AMD EPYC).", "r²SCAN+rVV10 single point with density of states (12 atoms, 81 k-points, 648-point k-mesh for the density of states): 9 s on 16 vCPUs (AMD EPYC).", "r²SCAN+rVV10+SOC single point with density of states (12 atoms, 81 k-points, 648-point k-mesh for the density of states): 44 s on 16 vCPUs (AMD EPYC).", "Together these used 67 vCPU-minutes."]}}